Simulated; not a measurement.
{"formula": "Ag3AsS4", "space_group": "I-42m", "property": "band gap", "method": {"name": "HSE06, without phonons or spin–orbit coupling, but for the values that name the coupling", "program": "dft", "known_error": "In our tests on 80 compounds of Cu or Ag, HSE06 missed the measured gap by 0.35 eV on average, and was usually too narrow."}, "structure": {"cell": {"a": 5.726, "c": 11.098}, "sites": [["Ag", "2a", 0, 0, 0], ["Ag", "4d", 0, 0.5, 0.25], ["As", "2b", 0, 0, 0.5], ["S", "8i", 0.222, 0.222, 0.3851]], "relaxed_in": "r²SCAN", "starting_structure": "a calculated one from the Open Quantum Materials Database"}, "values": {"band_gap_eV": 1.51, "gap_type": "direct", "valence_top_at": "Γ", "conduction_bottom_at": "Γ", "least_direct_gap_eV": 1.51, "band_gap_with_spin_orbit_eV": 1.48}, "ground_state": {"method": "r²SCAN", "program": "dft", "energy_above_hull_meV_per_atom": 10, "band_gap_eV": 0.77, "magnetic_order": "none"}, "notes_on_the_results": {"notes": ["The gap with spin–orbit coupling is HSE06's, less the 0.03 eV that the coupling takes from the gap in r²SCAN on this structure.", "The remaining notes are on the crystal's structure and ground state.", "The crystal lies 10 meV per atom above another structure of this formula, a measured one (COD 1509825) in space group Pmn2_1."]}, "run_times": {"this_property": ["HSE06 single point with band energies (8 atoms, 75 k-points, bands at 3 k-points): 29 s on 16 vCPUs (Intel Xeon).", "r²SCAN+SOC single point with band energies (8 atoms, 75 k-points, with a search for the band edges over many further k-points): 12 s on 16 vCPUs (AMD EPYC).", "Together these used 11 vCPU-minutes.", "Of these, the runs added for a study of the band edges with spin–orbit coupling (methods run: r²SCAN+SOC) used 3.2 vCPU-minutes.", "A calculation may also rest on runs that weren't added for it."]}}